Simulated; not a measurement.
{"formula": "LiEuYS3", "space_group": "C2/m", "property": "band gap", "method": {"name": "HSE06, without phonons or spin–orbit coupling", "program": "our DFT code", "known_error": "In our tests on three rock-salt chalcogenides of divalent europium, HSE06's gap was 1 to 1.5 eV narrower than the measured one, and we have no test on its other compounds."}, "notes": ["Whether the gap is direct is judged in the zone of the magnetic cell, which is twice as large as the crystal's primitive cell and folds its bands.", "With divalent europium this gap depends on the code: VASP's is usually about 0.3 eV narrower than our DFT code's.", "HSE06 with spin–orbit coupling isn't set up here for magnets.", "The remaining notes are on the crystal's structure and ground state.", "r²SCAN can make the volume of a compound of divalent Eu 5% too small.", "r²SCAN can choose the wrong magnetic order in a metal."], "caution": "The crystal's structure or ground state is in some doubt; see the notes after the results.", "values": {"band_gap_eV": 0.88, "gap_type": "indirect, but nearly direct", "least_direct_gap_eV": 0.9, "band_gap_with_spin_orbit_eV": null}, "structure": {"cell": {"a": 16.846, "b": 3.919, "c": 8.195, "beta": 104.25}, "sites": [["Li", "4i", 0.0001, 0, 0.6987], ["Eu", "4i", 0.3658, 0, 0.934], ["Y", "4i", 0.3338, 0, 0.4095], ["S", "2a", 0, 0, 0], ["S", "2d", 0, 0.5, 0.5], ["S", "4i", 0.1667, 0, 0.3547], ["S", "4i", 0.1756, 0, 0.8225]], "relaxed_in": "r²SCAN", "starting_structure": "a calculated one from the Open Quantum Materials Database"}, "ground_state": {"method": "r²SCAN", "program": "our DFT code", "energy_above_hull_meV_per_atom": 4, "band_gap_eV": 0.0, "magnetic_order": "antiferromagnetic", "kind_of_order_is_decided_in_this_method": false}, "notes_on_the_results": {"notes": ["The structure was relaxed as a metal's, since r²SCAN leaves it no gap.", "The remaining notes are on the crystal's structure and ground state.", "The magnetic order is undecided, since the lowest states are too close to rank with confidence.", "r²SCAN puts europium's filled 4f states too high, which often closes a gap. In that functional the crystal's electrons nearly fill whole bands, so the real one may well be a semiconductor."]}, "run_times": {"this_property": ["Our DFT code, HSE06 single point with band energies, 2 runs (24 atoms, 40 k-points, bands at 5 k-points, spin-polarised): 83 to 84 s each on 32 vCPUs (Intel Xeon).", "Our DFT code, PBEsol+U single point (24 atoms, 12 k-points, spin-polarised): 24 s on 4 vCPUs (Intel Xeon).", "Our DFT code, HSE06 single point (24 atoms, 40 k-points, spin-polarised): 58 s on 32 vCPUs (Intel Xeon).", "Together these used 2.0 vCPU-hours."]}}